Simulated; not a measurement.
{"formula": "La2Ag2Sn", "space_group": "P4/mbm", "property": "Mössbauer parameters", "of": {"nucleus": "119Sn"}, "method": {"name": "r²SCAN", "program": "dft", "known_error": "In our tests its isomer shifts missed 27 measured ones by 0.12 mm/s on average, and its splittings were typically a quarter off, and too large for tin(II)."}, "notes": ["The parameters are for atoms at rest. Velocities are for the γ ray of 23.87 keV. The splitting has the sign of eQVzz, for the excited level's tabulated quadrupole moment Q of −132 mb (Stone, IAEA, INDC(NDS)-0833, 2021).", "The isomer shift is against CaSnO₃ or SnO₂, from the density at the nucleus by a straight line that is fitted to the measured shifts of 27 sites. How well it ranks similar crystals hasn't been tested.", "Spin–orbit coupling is left out, which can move the gradients at and beside Sn. In our tests it moved some heavy elements' by next to nothing, and Bi's in Bi₂Se₃ by over half."], "values": {"sites": {"Sn": {"isomer_shift_mm_per_s": 1.83, "quadrupole_splitting_mm_per_s": 0.76, "Vzz_1e21_V_per_m2": -9.16, "asymmetry": 0, "Vzz_axis": "along c"}}}, "structure": {"cell": {"a": 7.756, "c": 4.477}, "sites": [["La", "4g", 0.1787, 0.6787, 0], ["Ag", "4h", 0.3749, 0.8749, 0.5], ["Sn", "2b", 0, 0, 0.5]], "relaxed_in": "r²SCAN", "starting_structure": "a calculated one from the Alexandria database"}, "ground_state": {"method": "r²SCAN", "program": "dft", "energy_above_hull_meV_per_atom": 87, "magnetic_order": "none"}, "notes_on_the_results": {"notes": ["By Löwdin's projections, Sn's valence shell holds 1.48 s and 3.22 p electrons, of which the p orbital along the axis of Vzz holds 1.11 electrons, and the two across it 1.06 each on average. These counts move charge from anions to cations, so they compare only between sites with like neighbours, and to about 0.03 electron. In our tests an imbalance of under 0.2 electron followed the gradient poorly. In a few test crystals an s electron was worth about +3.6 mm/s of shift, and a p electron −0.4."]}, "run_times": {"this_property": ["r²SCAN single point with electric field gradients, 2 runs (10 atoms): 11 s (686 k-points) and 27 s (1,458 k-points) on 16 vCPUs (Intel Xeon).", "r²SCAN single point (10 atoms, 350 k-points): 56 s on 4 vCPUs (Intel Xeon).", "Together these used 14 vCPU-minutes."]}}